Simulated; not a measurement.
{"formula": "Ti4Ge2CO", "space_group": "P-3m1", "property": "optical response and colour of a metal", "method": {"name": "r²SCAN", "program": "dft", "known_error": "In our tests on 21 metals, its reflectance near 633 nm missed the measured one by 4 percentage points in the median, but by 19 to 28 in copper, TiN and AuAl₂, and in an earlier test by 38 in VN."}, "notes": ["The spectrum is that of independent particles, without local fields or spin–orbit coupling. The free electrons' damping isn't calculated, but taken as 0.1 eV. The transitions between bands are smeared by 0.1 eV, and their lifetimes, which would smooth peaks and dips, are left out.", "A reflectance is a flat surface's at normal incidence, and the colour is that of its mirror reflection in daylight. They and ε are means over polarisations. The film is free-standing and has that mean ε, and the sunlight is AM1.5G. The sphere is far smaller than the wavelength, and a value for a range is a mean over photon energy.", "The lowest plasmon is taken as the first energy at which ε₁ rises through zero with an ε₂ under 2, or under 5 if that zero is sharp. The strongest peak of energy loss can lie far higher. Over 8 eV ε₁ often grazes zero, so the plasmon can be many eV wide, and another zero could have counted. Its energy hasn't been tested against measurement."], "values": {"unscreened_plasma_energy_of_free_electrons_eV": 3.9, "least_unscreened_plasma_energy_over_polarisations_eV": 2.84, "polarisation_of_plasmon_and_onset": "across c", "lowest_plasmon_eV": 16.65, "interband_onset_eV": null, "reflectance_percent": {"450 nm": 48, "550 nm": 54, "633 nm": 54, "650 nm": 55}, "permittivity_at_633_nm": {"ε1": -1.4, "ε2": 19}, "interband_ε2": {"0.5 eV": 54, "0.75 eV": 48, "1 eV": 57, "1.25 eV": 31, "1.5 eV": 26, "2 eV": 19, "3 eV": 12, "5 eV": 13}, "plasmonic_quality_−ε1/ε2_at_633_nm": 0.07, "colour_CIELAB": {"L*": 78, "a*": 0, "b*": 4, "C*": 4}, "sunlight_absorbed_by_an_opaque_piece_percent": 41, "daylight_through_a_10_nm_film_percent": 25, "width_of_hyperbolic_range_eV": 0.0, "absorption_of_a_small_sphere_in_water_um2_per_um3": {"400 to 700 nm": 16, "700 to 1350 nm": 4.8}, "mean_interband_ε2_from_800_to_2500_nm": 43}, "structure": {"cell": {"a": 3.02, "c": 13.139}, "sites": [["Ti", "2d", "1/3", "2/3", 0.0892], ["Ti", "2d", "1/3", "2/3", 0.4031], ["Ge", "2d", "1/3", "2/3", 0.7517], ["C", "1a", 0, 0, 0], ["O", "1b", 0, 0, 0.5]], "relaxed_in": "r²SCAN", "starting_structure": "a calculated one from the Open Quantum Materials Database"}, "ground_state": {"method": "r²SCAN", "program": "dft", "energy_above_hull_meV_per_atom": 135, "magnetic_order": "none"}, "notes_on_the_results": {"notes": ["The free electrons' plasma energy is 3.90 eV (4.3 across c and 2.8 along c). The plasmon is given for light polarised across c, where the crystal conducts best. That polarisation's ε₁ first rises through zero at 0.69 eV, but with an ε₂ of 54 that is too damped to count as a plasmon. The lowest zero that is sharp, or has little loss, is the plasmon at 16.65 eV.", "Up to 8 eV, the mean ε₂ of the transitions between bands has a local peak of 14 at 5.2 eV. For light polarised across c, the ε₂ of the transitions between bands is already over 1 at 0.3 eV, the lowest energy that is looked at, so no onset is given. A clear window, in which it stays under 1 just above the plasmon, is looked for only where the plasmon lies under 5 eV.", "At 633 nm, depending on the polarisation, it reflects 55% across c and 53% along c, a contrast of 2 points.", "The absorption of a small sphere of it in water has no strong, clear peak between 0.5 and 5 eV, but rises to 36 μm² per μm³ by 5 eV. The sphere's plasmon needs ε₁ near −3.5 and a small ε₂.", "From 2.20 eV to 3.63 eV, ε₁ is negative for one polarisation and positive for another, and that is the widest of several such stretches. But to count as hyperbolic it has to be larger in size than ε₂ in both, and no such range is 0.05 eV wide. Within that stretch it comes nearest at 2.48 eV, where ε is −4.1 + 17i across c and 3.6 + 11i along c."]}, "run_times": {"this_property": ["r²SCAN single point with independent-particle optics (8 atoms, 784 k-points, 99 bands, k·p interpolation between the k-points): 57 s on 4 vCPUs (AMD EPYC)."]}}